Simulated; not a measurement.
{"formula": "Rb2Na(O2)4", "space_group": "C2/m", "property": "magnetic moments under pressure", "method": {"name": "r²SCAN, from cells of slightly less and more volume with the shape and atoms relaxed, at 0 K", "program": "dft", "known_error": "In our tests of r²SCAN on three strongly magnetic metals, the net moment's fall with pressure was within 12% of the measured one in two of them, but three times too small in YFe₂, and in 29 crystals whose d ln m/d ln V was 1 or more, another meta-GGA found no magnetic order in half, and typically differed by a factor of two in the rest."}, "notes": ["The remaining notes are on the crystal's structure and ground state.", "The crystal's structure is within 0.1 Å of space group Immm.", "r²SCAN can give a metal moments that are too large, or that the real one lacks, and can choose the wrong order."], "caution": "Some of these results are doubtful; see the notes after them.", "structure": {"cell": {"a": 18.295, "b": 4.653, "c": 4.594, "beta": 104.62}, "sites": [["Rb", "4i", 0.3603, 0, 0.3579], ["Na", "2a", 0, 0, 0], ["O", "4i", 0.0376, 0, 0.5384], ["O", "4i", 0.4627, 0, 0.9582], ["O", "8j", 0.193, 0.1372, 0.2012]], "relaxed_in": "r²SCAN", "starting_structure": "a calculated one from the Alexandria database"}, "values": {"log_moment_slope_with_log_volume": 0.02, "hydrostatic_bulk_modulus_GPa": 21.8}, "ground_state": {"method": "r²SCAN", "program": "dft", "energy_above_hull_meV_per_atom": 0, "magnetic_order": "ferromagnetic", "kind_of_order_is_decided_in_this_method": false}, "notes_on_the_results": {"notes": ["With 2% less and more volume (steps of 0.02 in ln V), and the shape and atoms relaxed, in the same magnetic order, the pressure changes by +0.46 and −0.41 GPa, which is a bulk modulus of 21.8 GPa. Each 1% of volume changes a by 0.43%, b by 0.31% and c by 0.23%, and the angles too.", "The integral of the spin density's size, which is 0.48 μB per atom, changes by −0.04% when squeezed and by +0.04% when stretched, so d ln m/d ln V is 0.02. The net moment doesn't change.", "Its elastic constants didn't settle whether the structure is mechanically stable, and these results are for it with its symmetry kept.", "The remaining notes are on the crystal's structure and ground state.", "The crystal's relaxation moved far from the starting structure.", "The magnetic order is undecided, since the lowest states are too close to rank with confidence.", "The crystal's O₂ or O₃ groups have unpaired electrons, which r²SCAN spreads into a band. The superoxides of K, Rb and Cs are really insulators (Kováčik et al., 2012, arXiv:1206.1423), and this crystal may well be one too."]}, "run_times": {"this_property": ["r²SCAN relaxation in a fixed cell, 9 runs (11 atoms, 504 k-points, spin-polarised): from 45 s (1 step) to 1.9 min (6 steps) on 16 vCPUs (Intel Xeon), summing to 12 min."]}}